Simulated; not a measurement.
{"formula": "CuAu14Al", "space_group": "Amm2", "property": "relaxed structure and formation energy", "method": {"name": "r²SCAN", "program": "dft", "known_error": "On alloys and other crystals with few anions or none in our tests, it missed measured formation enthalpies by 0.05 eV per atom and volumes by 1.5% on average. Its competing phases and elements may have used any of our builds. Put on one zero, their energies agreed within 0.13 meV per atom in nine of ten, but about one magnetic run in fifty ended in another state."}, "notes": ["A learned potential took the relaxation's first steps, and DFT finished it. No distortion of lower symmetry was looked for, except any that an order of spins or orbitals brings, so the crystal may be unstable against one.", "The values with spin–orbit coupling rest on a further run, with no atom moved. All the others leave it out.", "The hull is built from a list of measured and predicted phases of these elements, in the same method. Most of those were relaxed by a learned potential and then loosely by DFT, which in a few left the potential's cell as it was.", "In our tests the cohesive energies of 22 transition metals missed by 0.4 eV per atom on average, and a compound carries its elements' errors in proportion.", "The states at the Fermi level are averaged over about 0.1 eV.", "A label such as Au1 counts that element's sites, in the structure's order.", "The formation energy is relative to fcc Cu, fcc Au and fcc Al.", "Our list of phases has no other structure of this formula, so none was compared."], "values": {"formation_energy_eV_per_atom": -0.049, "energy_above_hull_meV_per_atom": 28, "cohesive_energy_eV_per_atom": 3.51, "band_gap_eV": 0.0, "states_at_fermi_level_per_eV_per_atom": 0.29, "unenhanced_sommerfeld_coefficient_mJ_per_K2_per_mol_of_atoms": 0.69, "density_g_per_cm3": 17.32, "volume_Å3_per_atom": 17.06, "magnetic_order": "none", "formation_energy_with_spin_orbit_eV_per_atom": -0.053, "band_gap_with_spin_orbit_eV": 0.0, "states_at_fermi_level_with_spin_orbit_per_eV_per_atom": 0.3, "dimensions_of_bonding": 3, "is_polar": true, "nearest_neighbours_Å": {"Au–Al": 2.7, "Cu–Au": 2.71, "Au–Au": 2.84}, "neighbours": {"Cu": "10 Au at 2.71 to 2.96 Å and 2 Al at 2.93 Å [anticuboctahedron]", "Au1 and Au2": "12 Au at 2.84 to 3.05 Å [anticuboctahedron]", "Au3": "11 Au at 2.84 to 2.93 Å and 1 Al at 2.93 Å [cuboctahedron]", "Au4": "11 Au at 2.85 to 2.93 Å and 1 Cu at 2.92 Å [cuboctahedron]", "Au5": "2 Al at 2.77 and 2.98 Å, 2 Cu at 2.79 and 2.96 Å and 8 Au at 2.84 to 2.94 Å [anticuboctahedron]", "Au6": "12 Au at 2.84 to 3.03 Å [anticuboctahedron]", "Au7": "1 Al at 2.70 Å, 1 Cu at 2.71 Å and 10 Au at 2.85 to 3.05 Å [cuboctahedron]", "Al": "10 Au at 2.70 to 2.98 Å and 2 Cu at 2.93 Å [anticuboctahedron]"}, "lowest_mixture_of_other_formulas": [{"formula": "CuAu6Al", "space_group": "I4/mmm", "share_of_atoms": 0.5, "formation_energy_eV_per_atom": -0.153, "structure_is_by_analogy": true}, {"formula": "Au", "share_of_atoms": 0.5}], "energy_above_that_mixture_meV_per_atom": 28}, "structure": {"cell": {"a": 9.407, "b": 5.868, "c": 9.891}, "sites": [["Cu", "2a", 0, 0, 0], ["Au", "2b", 0.5, 0, 0.1504], ["Au", "2b", 0.5, 0, 0.6513], ["Au", "4c", 0.2505, 0, 0.3234], ["Au", "4c", 0.2503, 0, 0.8259], ["Au", "4d", 0, 0.2492, 0.2607], ["Au", "4e", 0.5, 0.2492, 0.4051], ["Au", "8f", 0.2292, 0.2481, 0.5713], ["Al", "2a", 0, 0, 0.4987]], "relaxed_in": "r²SCAN", "before_relaxation": {"source": "a calculated one from the Alexandria database", "space_group": "Amm2", "cell": {"a": 9.447, "b": 5.929, "c": 10.101}, "sites": [["Cu", "2a", 0, 0, 0], ["Au", "2b", 0.5, 0, 0.1541], ["Au", "2b", 0.5, 0, 0.6553], ["Au", "4c", 0.2514, 0, 0.3254], ["Au", "4c", 0.251, 0, 0.8282], ["Au", "4d", 0, 0.249, 0.2613], ["Au", "4e", 0.5, 0.2492, 0.4096], ["Au", "8f", 0.2301, 0.2476, 0.5733], ["Al", "2a", 0, 0, 0.4998]]}}, "notes_on_the_results": {"notes": ["The relaxed crystal is itself among the listed phases, one from Alexandria.", "No lower state came from starting with parallel spins."]}, "run_times": {"relaxation_and_ground_state": ["The learned potential PET-MAD, first guess at the structure, which DFT may not use (16 atoms): 16 s on 4 vCPUs (AMD EPYC).", "r²SCAN single point, 2 runs (16 atoms): 33 s (120 k-points, light settings) and 42 s (32 k-points, spin-polarised) on 4 vCPUs (Intel Xeon).", "r²SCAN single point, 3 runs (16 atoms): from 11 s (120 k-points, spin-polarised, light settings) to 60 s (768 k-points) on 16 vCPUs, summing to 93 s.", "r²SCAN relaxation, 2 runs (16 atoms): 43 s (144 k-points, 9 steps) and 3.0 min (768 k-points, 8 steps) on 16 vCPUs.", "r²SCAN single point with band energies (16 atoms, 180 k-points, bands at 154 k-points): 73 s on 16 vCPUs (Intel Xeon).", "r²SCAN single point with density of states (16 atoms, 75 k-points, 600-point k-mesh for the density of states): 31 s on 16 vCPUs (Intel Xeon).", "r²SCAN+SOC single point with density of states (16 atoms, 75 k-points, 600-point k-mesh for the density of states): 72 s on 16 vCPUs (Intel Xeon).", "Together these used 2.3 vCPU-hours."]}}